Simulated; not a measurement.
{"formula": "Sr2HgSbP", "space_group": "Cmc2_1", "property": "effective masses", "method": {"name": "r²SCAN+rVV10 without spin–orbit coupling or phonons, as the bare bands' conductivity masses, averaged over each edge's carriers at 300 K", "program": "The DFT code and BoltzTraP2 26.3.1"}, "notes": ["A carrier's mass is the harmonic mean over directions.", "The distance to the next band is the least at one k-point, among the states within 0.1 eV of the edge.", "Spin–orbit coupling on its heavy atoms can change the masses markedly.", "The remaining notes are on the crystal's structure and ground state.", "The ground state's two gaps alone don't show whether spin–orbit coupling has inverted the bands."], "caution": "Some of these results are doubtful; see the notes after them.", "values": {"electron_mass_mₑ": 0.13, "electron_masses_by_direction_mₑ": {"along b": 0.083, "along c": 0.17, "along a": 0.19}, "electron_density_of_states_mass_mₑ": 0.12, "effective_density_of_conduction_states_at_300_K_per_cm3": 1.1e+18, "conduction_bottom_at": "Γ", "distance_to_the_next_conduction_band_eV": 0.49, "hole_mass_mₑ": 0.45, "hole_masses_by_direction_mₑ": {"along a": 0.18, "along c": 1.3, "along b": 2.1}, "hole_density_of_states_mass_mₑ": 0.76, "effective_density_of_valence_states_at_300_K_per_cm3": 1.7e+19, "valence_top_at": "Γ", "distance_to_the_next_valence_band_eV": 0.04}, "structure": {"cell": {"a": 4.528, "b": 16.586, "c": 7.892}, "sites": [["Sr", "4a", 0, 0.0339, 0], ["Sr", "4a", 0, 0.2226, 0.3896], ["Hg", "4a", 0, 0.4055, 0.1689], ["Sb", "4a", 0, 0.422, 0.7904], ["P", "4a", 0, 0.1701, 0.7558]], "relaxed_in": "r²SCAN+rVV10", "starting_structure": "a calculated one from the Open Quantum Materials Database"}, "ground_state": {"method": "r²SCAN+rVV10", "program": "dft", "energy_above_hull_meV_per_atom": 4, "magnetic_order": "none"}, "notes_on_the_results": {"notes": ["Spin–orbit coupling may invert these bands, which would make these masses false.", "The gap of these bands, 0.22 eV, is well under HSE06's with spin–orbit coupling, 0.46, so a light band's mass is probably too light.", "The remaining notes are on the crystal's structure and ground state.", "In r²SCAN+rVV10, a gap as narrow as this crystal's is often half the real one, or less."], "on_the_method": {"known_error": "These bands' gap is far from HSE06's, which our tests don't cover, and a light band's mass can then be off by a factor of two or more."}}, "run_times": {"this_property": ["r²SCAN+rVV10 single point with band energies, 6 runs (10 atoms, 80 k-points): from 9 s (bands at 170 k-points) to 22 s (bands at 320 k-points) on 16 vCPUs, summing to 90 s.", "BoltzTraP2, band interpolation and Boltzmann transport (10 atoms, 6 bands, 535 irreducible k-points): 26 s on 4 vCPUs (AMD EPYC).", "Together these used 26 vCPU-minutes."]}}